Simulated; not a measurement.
{"formula": "Pd2Au3Zn", "space_group": "P-1", "property": "Bader charges", "method": {"name": "r²SCAN, with Bader's analysis of the density", "program": "our DFT code", "known_error": "In our tests on over 100 crystals, our DFT code's and VASP's mean charges of an element differed by 0.01 e in the median, and by about 0.3 e at most, in perchlorates, where our DFT code's match a calculation with all the electrons."}, "notes": ["Sites are numbered by element in the order of the structure's list, and are given only where an element's atoms differ by 0.05 e or more.", "A Bader charge is not an oxidation state: in a salt it's usually smaller, and in an alloy it also counts how the atoms share the space.", "Our own script averages the atoms' charges, and gives any maximum of the density on a bond between two like atoms of a non-metal or metalloid to those atoms.", "Electrons between the atoms, as in an electride, count as an atom's unless the density has a maximum there.", "The values leave out spin–orbit coupling."], "values": {"mean_charges_e": {"Pd": -0.08, "Au": -0.16, "Zn": 0.64}, "charges_of_unlike_sites_e": {"Au1": -0.13, "Au2": -0.19, "Au3": -0.17}, "mean_basin_volumes_Å3": {"Pd": 15.8, "Au": 17.7, "Zn": 11.3}}, "structure": {"cell": {"a": 4.936, "b": 6.472, "c": 6.914, "alpha": 113.16, "beta": 91.48, "gamma": 106.63}, "sites": [["Pd", "2i", 0.0782, 0.3835, 0.3065], ["Pd", "2i", 0.2928, 0.6228, 0.0373], ["Au", "2i", 0.1255, 0.1304, 0.8804], ["Au", "2i", 0.1996, 0.8685, 0.4531], ["Au", "2i", 0.4764, 0.1429, 0.2216], ["Zn", "2i", 0.3713, 0.3818, 0.6445]], "relaxed_in": "r²SCAN", "starting_structure": "a calculated one from the Alexandria database"}, "ground_state": {"method": "r²SCAN", "program": "our DFT code", "energy_above_hull_meV_per_atom": 55, "magnetic_order": "none"}, "run_times": {"this_property": ["Our DFT code, r²SCAN single point with Bader charges (12 atoms, 490 k-points): 27 s on 16 vCPUs (AMD EPYC)."]}}